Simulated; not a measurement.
{"what": "The passage of one Cs atom through monolayer 1H-MoTe₂ with one Mo vacancy.", "series": ["Metals through monolayer 1H-MoTe₂ with one Mo vacancy (the metal changes)", "Cs through openings in monolayer 1H-MoTe₂ (the opening changes)", "Cs through sheets with one metal vacancy (the sheet changes)"], "method": "Plane-wave PAW DFT in our DFT code, with a smooth cutoff about 450 eV, Gaussian smearing of 0.01 eV, a dipole correction and a search for lower electronic states at each minimum and top. Structures, and every value that names no other method, are from r²SCAN+rVV10 on Γ alone, at its own lattice constant. The values of HSE06+rVV10, rev-vdW-DF2, RPBE are single points at those structures, and not their own minima or saddles. HSE06's rVV10 has our DFT code's own fitted damping. RPBE has no dispersion. Each value under energies includes the change that r²SCAN+rVV10 gave on a Γ-centred 3×3 k-mesh. The periodic cell is neutral, with one guest, and the sheet free-standing, with no substrate, metal film or field. Energies are static, with no zero-point or thermal terms, and with collinear spin and no spin–orbit coupling.", "search": "The learned potential PET-MAD-S 1.6 proposed the structures: it dropped the atom on up to ten spots of each face (or of one, where they're alike) and put it at 16 random places in the sheet, all within 2.6 Å of the defect's middle, and relaxed 5 ways through, of which 2 had their minima relaxed in DFT. The minima and tops given here were then relaxed in r²SCAN+rVV10, with every atom free and the cell fixed, the tops by a climbing elastic band. The atom was also dropped into the widest channel in r²SCAN+rVV10 itself. The path is the lowest over all those hops, which may be joined through copies by symmetry. Hops that looked far lower than the highest weren't climbed. No path was tried on which the atom stays behind in place of one of the sheet's, so a lower route may exist. The landings and the path were chosen on the coarser k-mesh. In choosing the deepest minimum, one more within 0.15 eV of the lowest was also compared on the finer one.", "lab_check": "The barriers are unchecked, as we found no measured one for a metal's passage through a known opening. Against related measurements, mostly on supported sheets or bulk crystals, r²SCAN+rVV10 missed two of our marks. Taking a top under the free atom's energy plus 0.3 eV as passable, it gave 4 of 5 reported outcomes (3 of them inferred with DFT's help), but not the only one that was blocked, Au at bilayer silica. For K on graphene it gave a binding 46% (0.46 eV) stronger, and a height just over 7% lower, than those on graphite, against marks of 25% and 7%. It met our marks on 6 bond lengths in graphene's holes (1.2% off on average; 4 are EXAFS fits of N-doped carbon powders) and on adatoms' sites and magnetism (5 of 6 right, but not Co's site).", "known_errors": "The search can miss a lower path or minimum. A second one, with other random starts and twice the effort, moved 5 of 58 random cases' barriers by over 0.1 eV: one down by 0.4 eV (53%), and four up by 8 to 14%. Another learned potential led DFT to a barrier over 0.1 eV lower in 2 of 27 (by 4 to 5%), and to such a deeper minimum in 1 of 28 (by 7% of its binding). Cells about twice as large moved 10 barriers by 0.05 eV on average (1.5% of their mean, but 45% of the smallest), and their binding energies by up to 7%, though the cases that depend most on the k-mesh weren't among them. In 4 cases VASP, on the same structures, differed by up to 0.02 eV in the barrier (at most 8%) and up to 0.13 eV in the binding energy (29% of that one).", "definitions": "A minimum counts if the guest has pulled none of the sheet's atoms from its place and lies within 3.4 Å of the defect's axis, or else only where no other was found. A landing is the lowest such one that an atom dropped from that side relaxed into, which can lie within the sheet, or at which the proposed paths stopped at over 2.3 Å from the middle on that side, if the way from there has the same top. A barrier is the path's top over that landing, so it leaves out the energy to get away again afterwards. The binding energy is the free atom's and the empty sheet's, less that of the deepest minimum that counts, which needn't lie on the path. A height is over the sheet's middle plane, as that lies about the atom. The solid metal is bcc Cs.", "empty_sheet": {"cell": "Te42Mo20", "unstrained_lattice_constant_A": 3.54, "faces_are_alike": true, "widest_straight_channel_radius_to_the_nuclei_A": 2.06, "cell_moment_muB": {"r²SCAN+rVV10": 4.0, "HSE06+rVV10": 4.0, "rev-vdW-DF2": 4.0, "RPBE": 4.0}, "highest_filled_and_lowest_empty_level_from_the_upper_vacuum_eV": {"r²SCAN+rVV10": [-4.87, -4.43], "HSE06+rVV10": [-5.09, -4.28]}, "about": "This is the lowest form that was found from starts near the plain cut. One whose atoms have hopped to other sites could be lower.", "largest_move_as_the_opening_relaxed_A": 0.32}, "free_atom_moment_muB": {"r²SCAN+rVV10": 1.0, "HSE06+rVV10": 1.0, "rev-vdW-DF2": 1.0, "RPBE": 1.0}, "outcome": "In r²SCAN+rVV10 the cell's moment is 5 μB at the upper landing and 1 at the top, so the barrier assumes that the spin changes freely on the way.", "energies": {"barrier_from_above_eV": {"r²SCAN+rVV10": 4.19, "HSE06+rVV10": 3.52, "rev-vdW-DF2": 4.01, "RPBE": 4.4}, "binding_energy_eV": {"r²SCAN+rVV10": 2.69, "HSE06+rVV10": 2.67, "rev-vdW-DF2": 2.34, "RPBE": 1.98}, "top_over_the_free_atom_eV": {"r²SCAN+rVV10": 1.5, "HSE06+rVV10": 0.85, "rev-vdW-DF2": 1.67, "RPBE": 2.42}, "deepest_minimum_over_the_solid_metal_eV": {"r²SCAN+rVV10": -1.91}, "top_over_the_solid_metal_eV": {"r²SCAN+rVV10": 2.28}, "deepest_minimum_over_an_adatom_on_the_perfect_sheet_eV": {"r²SCAN+rVV10": -0.97, "HSE06+rVV10": -0.88, "rev-vdW-DF2": -0.95, "RPBE": -1.03}, "top_over_an_adatom_on_the_perfect_sheet_eV": {"r²SCAN+rVV10": 3.22, "HSE06+rVV10": 2.64, "rev-vdW-DF2": 3.07, "RPBE": 3.37}}, "agreement": {"barrier_from_above": "The 4 functionals span 0.88 eV (21% of r²SCAN+rVV10's value), and agree on the sign.", "binding_energy": "The 4 functionals span 0.71 eV (26% of r²SCAN+rVV10's value), and agree on the sign.", "top_over_the_free_atom": "The 4 functionals span 1.57 eV (105% of r²SCAN+rVV10's value), and agree on the sign."}, "rates": {"about": "log₁₀ of the passages a second of an atom at the upper landing, by Arrhenius's law with an assumed, and not calculated, attempt frequency of 10¹³ per second. It leaves out getting away on the far side, and the atom's leaving by easier ways.", "at_100_C": {"r²SCAN+rVV10": -43.6, "HSE06+rVV10": -34.5, "rev-vdW-DF2": -41.2, "RPBE": -46.4, "spread_in_decades": 11.9}, "at_400_C": {"r²SCAN+rVV10": -18.4, "HSE06+rVV10": -13.4, "rev-vdW-DF2": -17.0, "RPBE": -19.9, "spread_in_decades": 6.6}}, "landing_from_above": {"height_A": 4.78, "nearest_neighbours_A": {"Te": [3.71, 3.71, 3.71]}, "guest_hirshfeld_moment_muB": 0.03, "guest_bader_charge_e": 0.86, "largest_move_of_a_sheet_atom_A": 0.23, "cell_moment_muB": {"r²SCAN+rVV10": 5.0, "HSE06+rVV10": 5.0, "rev-vdW-DF2": 5.0, "RPBE": 5.0}, "highest_filled_and_lowest_empty_level_from_the_upper_vacuum_eV": {"r²SCAN+rVV10": [-3.72, -3.17], "HSE06+rVV10": [-3.98, -3.1]}}, "top_of_the_path": {"height_A": 1.99, "nearest_neighbours_A": {"Te": [3.1, 3.1, 3.1]}, "guest_hirshfeld_moment_muB": 0.14, "guest_bader_charge_e": 0.7, "largest_move_of_a_sheet_atom_A": 1.33, "cell_moment_muB": {"r²SCAN+rVV10": 1.0, "HSE06+rVV10": 1.0, "rev-vdW-DF2": 1.0, "RPBE": 1.0}, "highest_filled_and_lowest_empty_level_from_the_upper_vacuum_eV": {"r²SCAN+rVV10": [-4.49, -4.22], "HSE06+rVV10": [-4.84, -4.19]}, "energy_of_bending_the_sheet_alone_eV": 3.52}, "path": {"about": "From above to below, in r²SCAN+rVV10, without the finer mesh. Energies count from the landing from above, and the images' include the smearing's entropy.", "steps": [{"minimum_eV": 0.0, "height_A": 4.78, "nearest_neighbours_A": {"Te": [3.71, 3.71, 3.71]}}, {"hop": "climbed", "top_eV": 4.07, "images_height_A": [4.78, 4.34, 3.71, 2.92, 1.99, 1.42, 1.05], "images_eV": [0.0, 0.52, 1.87, 3.39, 4.07, 3.94, 3.86], "images_cell_moment_muB": [5.0, 5.0, 1.0, 1.0, 1.0, 1.0, 1.0]}, {"minimum_eV": 3.86, "height_A": 1.05, "nearest_neighbours_A": {"Te": [3.11, 3.11, 3.11, 3.48, 3.48, 3.48, 4.02, 4.02, 4.02], "Mo": [3.99, 3.99, 3.99]}}, {"hop": "climbed", "top_eV": 4.05, "images_height_A": [1.05, 0.58, 0.02, -0.61, -1.05], "images_eV": [3.86, 3.89, 4.05, 3.89, 3.86], "images_cell_moment_muB": [1.0, 1.0, 1.0, 1.0, 1.0]}, {"minimum_eV": 3.86, "height_A": -1.05, "nearest_neighbours_A": {"Te": [3.11, 3.11, 3.11, 3.48, 3.48, 3.48, 4.02, 4.02, 4.02], "Mo": [3.99, 3.99, 3.99]}}, {"hop": "a copy of another by symmetry", "top_eV": 4.07, "images_height_A": [-1.05, -1.42, -1.99, -2.92, -3.71, -4.34, -4.78], "images_eV": [3.86, 3.94, 4.07, 3.39, 1.87, 0.52, 0.0], "images_cell_moment_muB": [1.0, 1.0, 1.0, 1.0, 1.0, 5.0, 5.0]}, {"minimum_eV": 0.0, "height_A": -4.78, "nearest_neighbours_A": {"Te": [3.71, 3.71, 3.71]}}], "crosses_this_far_from_the_axis_A": 0.0, "higher_paths_tops_eV": [4.45]}, "structures": {"about": "Cartesian positions in Å, from r²SCAN+rVV10, of the guest and of 24 of the sheet's atoms about its way.", "cell": [[15.928, 3.065, 0.0], [-10.619, 12.261, 0.0], [0.0, 0.0, 18.0]], "empty": ["Te 1.80 -1.00 1.67", "Te 1.80 -1.00 -1.67", "Mo -1.86 3.22 0.00", "Te 0.00 1.91 1.51", "Te 0.00 1.90 -1.51", "Te -1.76 5.14 1.86", "Te -1.76 5.14 -1.86", "Mo 3.71 -0.03 0.00", "Mo 1.85 3.23 0.00", "Te 3.54 2.03 1.79", "Te 3.54 2.03 -1.79", "Te -3.57 -4.09 1.83", "Te -3.57 -4.09 -1.83", "Mo -1.83 -3.14 0.00", "Te 0.00 -4.06 1.80", "Te 0.00 -4.06 -1.80", "Mo -3.72 -0.03 0.00", "Te -1.80 -1.00 1.67", "Te -1.80 -1.00 -1.67", "Te -3.55 2.03 1.79", "Te -3.55 2.03 -1.79", "Mo 1.83 -3.14 0.00", "Te 3.58 -4.09 1.83", "Te 3.57 -4.09 -1.83"], "landing_from_above": ["Cs 0.00 0.00 4.77", "Te 1.78 -1.03 1.68", "Te 1.77 -1.02 -1.70", "Mo -1.81 3.18 0.00", "Te 0.00 2.06 1.69", "Te 0.00 2.04 -1.70", "Te -1.77 5.15 1.83", "Te -1.77 5.14 -1.83", "Mo 3.65 -0.02 0.00", "Mo 1.81 3.18 0.00", "Te 3.52 2.04 1.79", "Te 3.52 2.04 -1.78", "Te -3.57 -4.10 1.83", "Te -3.57 -4.10 -1.83", "Mo -1.84 -3.15 0.00", "Te 0.00 -4.07 1.79", "Te 0.00 -4.07 -1.79", "Mo -3.66 -0.03 0.00", "Te -1.78 -1.03 1.69", "Te -1.77 -1.02 -1.70", "Te -3.53 2.03 1.78", "Te -3.53 2.03 -1.78", "Mo 1.85 -3.15 0.00", "Te 3.58 -4.11 1.83", "Te 3.58 -4.11 -1.83"], "top_of_the_path": ["Cs 0.00 0.00 2.32", "Te 2.67 -1.56 2.11", "Te 1.71 -0.99 -1.23", "Mo -1.83 3.38 0.11", "Te 0.01 3.10 2.11", "Te 0.01 1.97 -1.23", "Te -1.85 5.41 1.86", "Te -1.75 5.13 -1.90", "Mo 3.84 -0.10 0.11", "Mo 1.83 3.42 0.09", "Te 3.48 2.03 1.82", "Te 3.39 1.98 -1.69", "Te -3.76 -4.31 1.86", "Te -3.57 -4.08 -1.90", "Mo -2.01 -3.28 0.11", "Te 0.02 -4.03 1.82", "Te 0.02 -3.92 -1.69", "Mo -3.87 -0.13 0.09", "Te -2.69 -1.54 2.11", "Te -1.71 -0.98 -1.23", "Te -3.50 1.99 1.82", "Te -3.41 1.94 -1.69", "Mo 2.05 -3.29 0.10", "Te 3.78 -4.35 1.85", "Te 3.60 -4.14 -1.90"]}, "run_times": ["relaxation with r²SCAN+rVV10 in our DFT code (3 atoms): 9 s on 8 vCPUs (AMD EPYC).", "starting structures, relaxed by the learned potential PET-MAD-S 1.6 (62 atoms): 40 s on 4 vCPUs (AMD EPYC).", "r²SCAN+rVV10 relaxations in our DFT code, with searches for lower electronic states, 30 runs (62 to 63 atoms): 270 to 2,494 s each on 16 vCPUs (AMD EPYC, AMD EPYC 9755, Intel Xeon).", "a search for resting places and paths, by the learned potential PET-MAD-S 1.6 (63 atoms): 978 s on 8 vCPUs (AMD EPYC).", "r²SCAN+rVV10 climbing elastic band in our DFT code, with a search for lower electronic states at its top, 5 runs (63 atoms): 1,191 to 5,682 s each on 16 vCPUs (AMD EPYC, Intel Xeon).", "single points in our DFT code, with searches for lower electronic states, by r²SCAN+rVV10, rev-vdW-DF2, RPBE, 5 runs (1 to 63 atoms): 65 to 3,130 s each on 16 vCPUs (AMD EPYC, AMD EPYC 9755).", "HSE06+rVV10 single point in our DFT code, started from r²SCAN+rVV10's, with searches for lower electronic states, 2 runs (63 atoms): 84 to 89 s each on one H100.", "single points in our DFT code, with searches for lower electronic states, by r²SCAN+rVV10 (62 atoms): 951 s on 16 vCPUs (AMD EPYC 9755).", "HSE06+rVV10 single point in our DFT code, started from r²SCAN+rVV10's, with searches for lower electronic states, 2 runs (1 to 62 atoms): 26 to 86 s each on one H200.", "r²SCAN+rVV10 relaxation of the solid metal in our DFT code (1 atoms): 25 s on 8 vCPUs (Intel Xeon)."]}